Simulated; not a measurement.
{"formula": "BaBiMgF7", "space_group": "P2_1/c", "property": "electric field gradients and quadrupole couplings", "method": {"name": "r²SCAN", "program": "dft", "known_error": "In our tests on 74 crystals, 83 quadrupole couplings of various elements lay typically 10% from the measured ones, and within 25% four times in five, though small ones can be far off."}, "notes": ["The gradients are for atoms at rest. Vzz is the tensor's principal value of largest size. A coupling is the size of eQVzz/h, for the isotope's tabulated quadrupole moment Q (Stone, IAEA, INDC(NDS)-0833, 2021, and for Bi arXiv:2503.19488). A site's number counts its element's sites in the structure's order. The gradients are calculated with harder PAW data than usual, which can change the gradients at elements other than Bi by about a tenth.", "Spin–orbit coupling is left out, which can move the gradients at and beside Bi. In our tests it moved some heavy elements' by next to nothing, and Bi's in Bi₂Se₃ by over half.", "The remaining notes are on the crystal's structure and ground state.", "Without spin–orbit coupling, the gap in r²SCAN of a compound of Pb, Bi or Po can be far wider than the real one, as it is in PbTe and Bi₂Te₃.", "With spin–orbit coupling a gap in r²SCAN is usually too narrow, so it needn't be nearer the real one than the gap without."], "caution": "Some of these results are doubtful; see the notes after them.", "values": {"sites": {"Ba": {"Vzz_1e21_V_per_m2": -7.54, "asymmetry": 0.67, "isotope": "137Ba", "quadrupole_coupling_size_MHz": 43.0, "highest_NQR_line_MHz": 23.1}, "Bi": {"Vzz_1e21_V_per_m2": 10.8, "asymmetry": 0.54, "Vzz_axis": "at 77° to its shortest bond (to F)", "isotope": "209Bi", "quadrupole_coupling_size_MHz": 110, "highest_NQR_line_MHz": 17.9}, "Mg": {"Vzz_1e21_V_per_m2": -1.41, "asymmetry": 0.68, "isotope": "25Mg", "quadrupole_coupling_size_MHz": 6.76, "highest_NQR_line_MHz": 1.89}, "F1": {"Vzz_1e21_V_per_m2": 3.16, "asymmetry": 0.28}, "F2": {"Vzz_1e21_V_per_m2": 2.41, "asymmetry": 0.29}, "F3": {"Vzz_1e21_V_per_m2": 2.1, "asymmetry": 0.91}, "F4": {"Vzz_1e21_V_per_m2": 3.4, "asymmetry": 0.24}, "F5": {"Vzz_1e21_V_per_m2": 5.52, "asymmetry": 0.44}, "F6": {"Vzz_1e21_V_per_m2": 6.93, "asymmetry": 0.29}, "F7": {"Vzz_1e21_V_per_m2": 5.4, "asymmetry": 0.8}}}, "structure": {"cell": {"a": 5.594, "b": 10.857, "c": 9.66, "beta": 93.52}, "sites": [["Ba", "4e", 0.2468, 0.1551, 0.0259], ["Bi", "4e", 0.2743, 0.5784, 0.1385], ["Mg", "4e", 0.207, 0.6481, 0.7938], ["F", "4e", -0.0036, 0.2099, 0.273], ["F", "4e", 0.091, 0.5504, 0.639], ["F", "4e", 0.0769, 0.1128, 0.591], ["F", "4e", 0.3177, 0.7292, 0.9709], ["F", "4e", 0.3536, 0.0018, 0.3848], ["F", "4e", 0.3961, 0.5197, 0.3502], ["F", "4e", 0.4781, 0.7507, 0.7255]], "relaxed_in": "r²SCAN", "starting_structure": "a calculated one from the Materials Project"}, "ground_state": {"method": "r²SCAN", "program": "dft", "energy_above_hull_meV_per_atom": 43, "magnetic_order": "none"}, "notes_on_the_results": {"notes": ["By Löwdin's projections, Bi's p orbital along the axis of Vzz holds 0.40 electrons, and the two across it 0.43 each on average. These counts move charge from anions to cations, so they compare only between sites with like neighbours, and to about 0.03 electron. In our tests an imbalance of under 0.2 electron followed the gradient poorly.", "Where the asymmetry is near 1, Vzz's sign and axis say little.", "The remaining notes are on the crystal's structure and ground state.", "The ground state's band edges weren't searched for again with spin–orbit coupling, so its gap with that may be too wide."]}, "run_times": {"this_property": ["r²SCAN single point with electric field gradients (40 atoms, 72 k-points, 800 eV cutoff): 45 s on 16 vCPUs (AMD EPYC).", "r²SCAN single point (40 atoms, 72 k-points): 26 s on 16 vCPUs (AMD EPYC).", "Together these used 19 vCPU-minutes."]}}